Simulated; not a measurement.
{"formula": "NaNpPd2P2", "space_group": "P-3m1", "property": "Bader charges", "method": {"name": "r²SCAN, with Bader's analysis of the density", "program": "our DFT code", "known_error": "In our tests on over 100 crystals, our DFT code's and VASP's mean charges of an element differed by 0.01 e in the median, and by about 0.3 e at most, in perchlorates, where our DFT code's match a calculation with all the electrons."}, "notes": ["A Bader charge is not an oxidation state: in a salt it's usually smaller, and in an alloy it also counts how the atoms share the space.", "Our own script averages the atoms' charges, and gives any maximum of the density on a bond between two like atoms of a non-metal or metalloid to those atoms.", "The values leave out spin–orbit coupling.", "The remaining notes are on the crystal's structure and ground state.", "A partly filled 5f shell has several states in r²SCAN, and a calculation can end in one that is up to 0.1 eV per atom above the lowest, with another gap and another ranking of the magnetic orders. In our tests, r²SCAN's volumes for metals with moments on uranium, plutonium or americium ran from 6% too small to 15% too large.", "The ground state's moments on neptunium are the spins alone, without the orbital moments that spin–orbit coupling brings. The real moments on neptunium, and their order, may be quite different, and in many such metals they vanish.", "DFT can miss strong correlation in the 5f bands of neptunium, so the real states at the Fermi level may be quite different.", "r²SCAN can give a metal moments that are too large, or that the real one lacks, and can choose the wrong order."], "caution": "Some of these results are doubtful; see the notes after them.", "values": {"mean_charges_e": null}, "structure": {"cell": {"a": 4.06, "c": 8.227}, "sites": [["Na", "1a", 0, 0, 0], ["Np", "1b", 0, 0, 0.5], ["Pd", "2d", "1/3", "2/3", 0.2399], ["P", "2d", "1/3", "2/3", 0.7207]], "relaxed_in": "r²SCAN", "starting_structure": "a calculated one from the Alexandria database"}, "ground_state": {"method": "r²SCAN", "program": "our DFT code", "energy_above_hull_meV_per_atom": 0, "magnetic_order": "antiferromagnetic", "kind_of_order_is_decided_in_this_method": false}, "notes_on_the_results": {"notes": ["A run for this analysis departs from the ground state's: the energy differs by over 25 meV per atom and a moment differs by 0.23 μB. So one of the two isn't converged, or they are in different states. For that reason its figures, which follow, don't count as the crystal's values.", "Bader charges, in e, as each element's mean: Na +0.83, Np +1.71, Pd −0.45 and P −0.82.", "The atoms' regions have mean volumes, in Å³, of: Na 9.3, Np 19.8, Pd 22.4 and P 21.7.", "The remaining notes are on the crystal's structure and ground state.", "The magnetic order is undecided, since the lowest states are too close to rank with confidence."]}, "run_times": {"this_property": ["Our DFT code, r²SCAN single point with Bader charges (12 atoms, 441 k-points, spin-polarised): 53 s on 16 vCPUs (Intel Xeon)."]}}